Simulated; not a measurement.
{"formula": "WMo3", "space_group": "Fm-3m", "property": "shifts of the vibrations at Γ with pressure", "method": {"name": "harmonic modes at Γ, from force constants by perturbation theory in r²SCAN, in cells with 2% less and more volume, with the shape and atoms relaxed", "program": "The DFT code, with our own scripts for the modes and their slopes", "known_error": "In our only test on a metal, Sb, the slope was nearly twice the measured one, while in 14 insulators without moments, half of 62 measured slopes, all under 10 cm⁻¹ per GPa, were met within 0.4."}, "notes": ["A Grüneisen parameter is −d ln ν/d ln V, and a slope is that times the frequency over the bulk modulus, both at zero pressure and 0 K.", "In our tests on 20 non-magnetic metals in r²SCAN, 1.5 times the k-points along each axis changed the highest line's Grüneisen parameter by 3% or less in 18, and by 10 and 14% in the other two.", "In our tests, two codes' Grüneisen parameters differed by up to 0.15 for lines above 170 cm⁻¹, and mostly by up to 0.4 for those from 90 to 150, and none under 90 was compared.", "The k-points can move a metal's low modes far: in our tests a denser mesh raised one by half in one metal, and made a large imaginary one real in another.", "The values leave out spin–orbit coupling."], "caution": "Some of these results are doubtful; see the notes after them.", "structure": {"cell": {"a": 6.311}, "sites": [["W", "4a", 0, 0, 0], ["Mo", "4b", 0.5, 0.5, 0.5], ["Mo", "8c", 0.25, 0.25, 0.25]], "relaxed_in": "r²SCAN", "starting_structure": "a calculated one from the Open Quantum Materials Database"}, "values": {"highest_mode_slope_cm-1_per_GPa": 1.2, "highest_mode_gruneisen_parameter": 1.53, "least_gruneisen_parameter_of_modes_from_50_cm-1": 1.53, "modes": [{"frequency_cm-1": 177, "symmetry": "T1u", "allowed_in": "infrared", "gruneisen_parameter": 2.25, "slope_cm-1_per_GPa": 1.4, "kinetic_energy_and_motion": "W 53%, Mo 47%"}, {"frequency_cm-1": 202, "symmetry": "T1u", "allowed_in": "infrared", "gruneisen_parameter": 1.92, "slope_cm-1_per_GPa": 1.4, "kinetic_energy_and_motion": "Mo 92%"}, {"frequency_cm-1": 230, "symmetry": "T2g", "allowed_in": "Raman", "gruneisen_parameter": 1.53, "slope_cm-1_per_GPa": 1.2, "kinetic_energy_and_motion": "Mo 100%"}], "bulk_modulus_GPa": 286}, "ground_state": {"method": "r²SCAN", "program": "dft", "energy_above_hull_meV_per_atom": 1, "magnetic_order": "none"}, "notes_on_the_results": {"notes": ["If it's really a metal, free electrons largely hide the infrared lines.", "A separate calculation of its harmonic spectrum, by frozen waves, found no imaginary mode at its own wavevectors."]}, "run_times": {"this_property": ["r²SCAN relaxation in a fixed cell, 3 runs (4 atoms, 15×15×15 k-mesh, 1 step): 5 to 7 s each on 4 vCPUs (AMD EPYC), summing to 18 s.", "r²SCAN DFPT Γ-point phonons with their ground state, 3 runs (4 atoms, 15×15×15 k-mesh): 1.7 min each on 16 vCPUs (AMD EPYC), summing to 5.1 min.", "Together these used 83 vCPU-minutes."]}}